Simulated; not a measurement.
{"formula": "ScGa3N4", "space_group": "Cm", "property": "surface energy and band edges", "of": {"face": "(0 1 0)", "termination": "ScGa3N4, with ScGa3N4 at 1.63 Å beneath it as cut"}, "method": {"name": "r²SCAN on a slab, with HSE06 for the band edges that are marked so", "program": "dft", "known_error": "In our tests on ten faces, ionisation energies were on average 0.4 eV off in HSE06 and 0.8 in r²SCAN, and up to 1.1 and 1.7 too low (MgO), and seven faces' affinities 0.3 and 0.4 eV off on average, and up to 0.9 and 1.2; the surface energy is untested."}, "notes": ["The band edges are the crystal's own, and leave out the face's states in the gap.", "The cut breaks 10.1 Ga–N (1.96 to 1.99 Å) and 3.4 Sc–N (2.03 Å) bonds per nm², for the two new faces together.", "The slab is bare and stoichiometric. A learned potential (PET-OMat) chose its cut and starting positions, from which r²SCAN relaxed it, with its middle held. A reconstruction may have been missed.", "The remaining notes are on the crystal's structure and ground state.", "The gap in r²SCAN is typically 20 to 30% too narrow, by our tests."], "values": {"surface_energy_J_per_m2": 1.59, "ionisation_energy_eV": 5.29, "electron_affinity_eV": 2.71, "ionisation_energy_hse06_eV": 5.72, "electron_affinity_hse06_eV": 2.33, "gap_at_face_eV": 2.38, "filled_surface_states_above_valence_top_eV": 0.2, "tensile_surface_stress_averaged_over_directions_N_per_m": -0.1, "outer_atoms_move_out_from_slab_middle_A": {"Sc": 0.19, "Ga": {"least": -0.38, "greatest": -0.23}, "N": {"least": -0.17, "greatest": 0.12}}}, "structure": {"cell": {"a": 11.922, "b": 3.263, "c": 5.664, "beta": 118.33}, "sites": [["Sc", "2a", 0, 0, 0], ["Ga", "2a", 0.2433, 0, 0.9038], ["Ga", "2a", 0.4974, 0, 0.4916], ["Ga", "2a", 0.7493, 0, 0.4161], ["N", "2a", 0.057, 0, 0.7067], ["N", "2a", 0.3067, 0, 0.3015], ["N", "2a", 0.5645, 0, 0.242], ["N", "2a", 0.8014, 0, 0.8011]], "relaxed_in": "r²SCAN", "starting_structure": "an ordered model of a disordered alloy, made by putting other elements into a structure from the Materials Project or the Crystallography Open Database and relaxing it with the learned potential PET-OMat", "slab": {"atoms": 88, "thickness_A": 17.9, "surface_cell": {"a": 5.66, "b": 10.49, "gamma": 90.0}}}, "ground_state": {"method": "r²SCAN", "program": "dft", "energy_above_hull_meV_per_atom": 135, "magnetic_order": "none"}, "run_times": {"this_property": ["The learned potential PET-OMat, first guess at the structure, which DFT may not use (8 atoms): 10 s on 4 vCPUs (AMD EPYC).", "The learned potential PET-OMat, screening and relaxations of candidate slabs, 4 runs (at most 128 atoms): from 34 s (1 face) to 4.7 min (14 faces) on 16 vCPUs, summing to 7.3 min.", "r²SCAN relaxation in a fixed cell, 7 runs (cell with vacuum): from 14 s (24 atoms, 15 k-points, 4 steps) to 93 s (40 atoms, 72 k-points, 5 steps) on 16 vCPUs (AMD EPYC), summing to 4.2 min.", "r²SCAN single point, 16 runs: from 14 s (32 atoms, 16 k-points, cell with vacuum) to 2.5 min (40 atoms, 153 k-points, cell with vacuum) on 16 vCPUs (AMD EPYC), summing to 14 min.", "r²SCAN single point, 6 runs: from 10 s (8 atoms, 140 k-points) to 46 s (24 atoms, 28 k-points, cell with vacuum) on 4 vCPUs (AMD EPYC), summing to 1.7 min.", "r²SCAN single point with band energies, 2 runs (cell with vacuum): 51 s (48 atoms, 16 k-points, bands at 20 k-points) and 1.8 min (88 atoms, 8 k-points, bands at 22 k-points) on 16 vCPUs (AMD EPYC).", "r²SCAN single point with band energies, 2 runs (8 atoms, bands at 1 k-point): 7 s (108 k-points) and 7 s (80 k-points) on 4 vCPUs (AMD EPYC).", "HSE06 single point with band energies (8 atoms, 108 k-points, bands at 1 k-point): 16 s on 16 vCPUs (Intel Xeon).", "HSE06 single point, 3 runs (cell with vacuum): from 4.4 min (32 atoms, 4 k-points) to 14 min (56 atoms, 6 k-points) on 16 vCPUs (AMD EPYC), summing to 25 min.", "Together these used 15 vCPU-hours.", "These runs were for 5 cuts of its faces together."]}}